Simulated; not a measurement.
{"formula": "Sb2Se", "space_group": "Cmm2", "property": "optical response and colour of a metal", "method": {"name": "r²SCAN+rVV10", "program": "dft", "known_error": "In our tests on 21 metals, its reflectance near 633 nm missed the measured one by 4 percentage points in the median, but by 19 to 28 in copper, TiN and AuAl₂, and in an earlier test by 38 in VN."}, "notes": ["The spectrum is that of independent particles, without local fields or spin–orbit coupling. The free electrons' damping isn't calculated, but taken as 0.1 eV. The transitions between bands are smeared by 0.1 eV, and their lifetimes, which would smooth peaks and dips, are left out.", "A reflectance is a flat surface's at normal incidence, and the colour is that of its mirror reflection in daylight. They and ε are means over polarisations. The film is free-standing and has that mean ε, and the sunlight is AM1.5G. The sphere is far smaller than the wavelength, and a value for a range is a mean over photon energy. The dip is the lowest clear local minimum from 390 to 750 nm, and its place is only rough.", "The lowest plasmon is taken as the first energy at which ε₁ rises through zero with an ε₂ under 2, or under 5 if that zero is sharp. The strongest peak of energy loss can lie far higher. Over 8 eV ε₁ often grazes zero, so the plasmon can be many eV wide, and another zero could have counted. Its energy hasn't been tested against measurement."], "caution": "The crystal's structure or ground state is in some doubt; see the notes after the results.", "structure": {"cell": {"a": 4.166, "b": 13.594, "c": 5.977}, "sites": [["Sb", "2a", 0, 0, 0], ["Sb", "2a", 0, 0, 0.4943], ["Sb", "4e", 0, 0.3357, 0.536], ["Se", "4e", 0, 0.354, 0.9873]], "relaxed_in": "r²SCAN+rVV10", "starting_structure": "a calculated one from the Alexandria database"}, "values": {"unscreened_plasma_energy_of_free_electrons_eV": 5.64, "least_unscreened_plasma_energy_over_polarisations_eV": 4.05, "polarisation_of_plasmon_and_onset": "along b", "lowest_plasmon_eV": 16.29, "interband_onset_eV": null, "reflectance_percent": {"450 nm": 68, "550 nm": 64, "633 nm": 60, "650 nm": 60}, "permittivity_at_633_nm": {"ε1": -3.4, "ε2": 26}, "dip_in_reflectance": {"wavelength_nm": 690, "reflectance_percent": 59}, "interband_ε2": {"0.5 eV": 92, "0.75 eV": 56, "1 eV": 37, "1.25 eV": 26, "1.5 eV": 22, "2 eV": 26, "3 eV": 13, "5 eV": 4.1}, "plasmonic_quality_−ε1/ε2_at_633_nm": 0.13, "colour_CIELAB": {"L*": 84, "a*": -2, "b*": -4, "C*": 5}, "sunlight_absorbed_by_an_opaque_piece_percent": 31, "daylight_through_a_10_nm_film_percent": 15, "width_of_hyperbolic_range_eV": 0.0, "absorption_of_a_small_sphere_in_water_um2_per_um3": {"400 to 700 nm": 11, "700 to 1350 nm": 4.7}, "mean_interband_ε2_from_800_to_2500_nm": 41}, "ground_state": {"method": "r²SCAN+rVV10", "program": "dft", "energy_above_hull_meV_per_atom": 88, "magnetic_order": "none"}, "notes_on_the_results": {"notes": ["The free electrons' plasma energy is 5.64 eV (5.9 along a, 6.7 along b and 4.0 along c). The plasmon is given for light polarised along b, where the crystal conducts best. That polarisation's ε₁ first rises through zero at 6.74 eV, but with an ε₂ of 2.4 that is too damped to count as a plasmon. With such a loss a zero counts only if its width is under a fifth of its energy, and this one's width is 1.46 eV. The lowest zero that is sharp, or has little loss, is the plasmon at 16.29 eV.", "Up to 8 eV, the mean ε₂ of the transitions between bands has local peaks of 28 at 2.2 eV and 5.1 at 7.3 eV. For light polarised along b, the ε₂ of the transitions between bands is already over 1 at 0.3 eV, the lowest energy that is looked at, so no onset is given. A clear window, in which it stays under 1 just above the plasmon, is looked for only where the plasmon lies under 5 eV.", "At 633 nm, depending on the polarisation, it reflects 64% along a, 60% along b and 57% along c, a contrast of 6 points by the unrounded values.", "The absorption of a small sphere of it in water has no strong, clear peak between 0.5 and 5 eV, but rises to 128 μm² per μm³ by 5 eV. The sphere's plasmon needs ε₁ near −3.5 and a small ε₂.", "From 6.41 eV to 7.28 eV, ε₁ is negative for one polarisation and positive for another, and that is the widest of several such stretches. But to count as hyperbolic it has to be larger in size than ε₂ in both, and no such range is 0.05 eV wide. Within that stretch it comes nearest at 7.08 eV, where ε is 0.25 + 4.3i along a, 0.78 + 3.7i along b and −1.3 + 6.0i along c.", "The remaining notes are on the crystal's structure and ground state.", "Another structure of this formula, one built by analogy with a form of Sb₂Te, in space group P-3m1, whose strongest bonds, judged by their lengths, form layers, lies 66 meV per atom below the crystal."]}, "run_times": {"this_property": ["r²SCAN+rVV10 single point with independent-particle optics (6 atoms, 384 k-points, 95 bands, k·p interpolation between the k-points): 98 s on 4 vCPUs (AMD EPYC)."]}}